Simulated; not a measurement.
{"formula": "La2Y4Sb3N2", "space_group": "I4/mmm", "property": "electric field gradients and quadrupole couplings", "method": {"name": "r²SCAN+rVV10", "program": "dft", "known_error": "In our tests on 74 crystals, 83 quadrupole couplings of various elements lay typically 10% from the measured ones, and within 25% four times in five, though small ones can be far off."}, "notes": ["The gradients are for atoms at rest. Vzz is the tensor's principal value of largest size. A coupling is the size of eQVzz/h, for the isotope's tabulated quadrupole moment Q (Stone, IAEA, INDC(NDS)-0833, 2021). A site's number counts its element's sites in the structure's order.", "Spin–orbit coupling is left out, which can move the gradients at and beside Sb. In our tests it moved some heavy elements' by next to nothing, and Bi's in Bi₂Se₃ by over half."], "caution": "Some of these results are doubtful; see the notes after them.", "structure": {"cell": {"a": 4.682, "c": 25.587}, "sites": [["La", "4e", 0, 0, 0.3082], ["Y", "8g", 0, 0.5, 0.081], ["Sb", "2a", 0, 0, 0], ["Sb", "4e", 0, 0, 0.1733], ["N", "4e", 0, 0, 0.4033]], "relaxed_in": "r²SCAN+rVV10", "starting_structure": "a calculated one from the Alexandria database"}, "values": {"sites": {"La": {"Vzz_1e21_V_per_m2": -13.1, "asymmetry": 0.0, "isotope": "139La", "quadrupole_coupling_size_MHz": 65.4, "highest_NQR_line_MHz": 14.0}, "Y": {"Vzz_1e21_V_per_m2": -15.7, "asymmetry": 0.09}, "Sb1": {"Vzz_1e21_V_per_m2": 5.3, "asymmetry": 0.0, "Vzz_axis": "along c", "isotope": "121Sb", "quadrupole_coupling_size_MHz": 69.6, "highest_NQR_line_MHz": 20.9}, "Sb2": {"Vzz_1e21_V_per_m2": 2.51, "asymmetry": 0.0, "Vzz_axis": "along c (towards a neighbouring La)", "isotope": "121Sb", "quadrupole_coupling_size_MHz": 33.0, "highest_NQR_line_MHz": 9.9}, "N": {"Vzz_1e21_V_per_m2": 0.21, "asymmetry": 0.0, "isotope": "14N", "quadrupole_coupling_size_MHz": 0.102, "highest_NQR_line_MHz": 0.076}}}, "ground_state": {"method": "r²SCAN+rVV10", "program": "dft", "energy_above_hull_meV_per_atom": 85, "magnetic_order": "none"}, "notes_on_the_results": {"notes": ["By Löwdin's projections, Sb1's p orbital along the axis of Vzz holds 1.26 electrons, and the two across it 1.37 each on average; Sb2's p orbital along the axis of Vzz holds 1.32 electrons, and the two across it 1.30 each on average. These counts move charge from anions to cations, so they compare only between sites with like neighbours, and to about 0.03 electron. In our tests an imbalance of under 0.2 electron followed the gradient poorly.", "At La, Y and N, a coarser mesh of k-points may change the gradient by up to a quarter, or by 0.04 × 10²¹ V/m² where it is small."]}, "run_times": {"this_property": ["r²SCAN+rVV10 single point with electric field gradients (11 atoms, 675 k-points): 13 s on 16 vCPUs (AMD EPYC).", "r²SCAN+rVV10 single point with electric field gradients (11 atoms, 324 k-points): 36 s on 4 vCPUs (AMD EPYC).", "r²SCAN+rVV10 single point (11 atoms, 324 k-points): 37 s on 4 vCPUs (AMD EPYC).", "Together these used 8.3 vCPU-minutes."]}}